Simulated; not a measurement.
{"material": "amorphous SiO₂/largely crystalline HfO₂ with an oxide layer of 50% Al and 50% Ga", "family": "dipole layers between amorphous silica and largely crystalline hafnia", "design": {"dopant": "Ga", "codopant": "Al", "share": 50}, "added_cations_1e14_per_cm2": {"Al": 3.63, "Ga": 3.63}, "method": "Learned potentials made this structure. NEP89 quenched the two films, and PET-MAD relaxed them, and then, with every mass set to 25 u, melted the middle of the stack at 5000 K, held it at 3200 K for 4.5 ps, cooled it to 1400 K in 9 ps and then to 100 K, and relaxed it. r²SCAN at 500 eV (PAW, Γ point, dipole correction) then relaxed it for up to 12 steps, towards 0.12 eV/Å. Atoms tagged 0 stayed where the potentials put them, and those tagged 2 moved as one body. The undoped stacks' and crystalline oxides' values were calculated beforehand in the DFT code, with the same PAW files. A threshold shift is the vacuum step of a blank, which is the same stack with a layer of HfO₂, less this stack's.", "check_against_measurements": "This method missed its check: for six elements, differences between mean shifts were 0.32 V off, where 0.25 was allowed and predicting no change gives 0.44. That supports a large change's direction, and not its size. The other quantities are unchecked. Measured with Al alone, in other stacks: +40 mV for each 10¹⁴/cm² (Suarez-Segovia et al., IEEE Electron Device Letters), and +0.12 V for 0.56 nm of its oxide (Zheng et al., IEEE Transactions on Electron Devices, 2022). No measured shift was compared for Ga.", "limits": "There is no silicon channel, gate metal or fixed charge, and the layer was put at the interface by hand. The potentials have no explicit long-range electrostatics. PET-MAD's energies favour large dipoles more than r²SCAN's do, so it probably exaggerates differences between layers. The slab's free faces can set its gap. The melt's height is fixed by an assumed volume for each oxide, which the added thickness mostly repeats.", "note": "This is one small glass. Its step scatters from glass to glass by 0.6 to 1.2 V, depending on the layer, so only the mean of many is a prediction. A state's shares are as the DFT code divides it among the atoms, and another division would give other shares.", "zero_of_the_shifts": "The blank only adds HfO₂ to HfO₂, which should shift nothing, yet its vacuum step lies 0.26 ± 0.05 V from that of the stack with no layer, for an unknown cause. So the zero of these shifts is unsure by about that much, and those from the blank were mostly more negative than the measured ones.", "threshold_shift_of_all_cells_V": {"mean": 0.173, "standard_error": 0.076, "cells": 128, "mean_from_the_stack_with_no_layer": 0.437}, "r2SCAN": {"vacuum_step_hafnia_less_silica_eV": -1.15, "slab_gap_eV": 3.479, "highest_filled_state_shares": {"Si": 0.0, "O": 0.94, "Hf": 0.06, "Ga": 0.0, "Al": 0.0}, "lowest_empty_state_shares": {"Si": 0.0, "O": 0.4, "Hf": 0.6, "Ga": 0.0, "Al": 0.0}, "threshold_shift_V": -0.011, "largest_force_left_eV_per_angstrom": 0.095, "dopants": {"Al": {"effective_coordination_number": 4.16, "oxygen_bond_angstrom": 1.769, "share_of_its_oxygens_on_Si": 0.29, "share_of_its_oxygens_on_Hf": 0.65}, "Ga": {"effective_coordination_number": 3.62, "oxygen_bond_angstrom": 1.837, "share_of_its_oxygens_on_Si": 0.46, "share_of_its_oxygens_on_Hf": 0.38}}, "Si_O_Si_bridges": 41, "oxygens_on_one_Si": 15, "O_O_bonds": 0}, "structure_from_the_learned_potentials": {"cell_angstrom": [10.5, 10.5, 29.0], "elements": "Si Si O O Si O Si O Si Si O O O O O O Si O O Si O O Si O O O O O Si O O O O Si O O Si Si O O Si O Si Si O O Si Si O O O O O O Si O O O O O O O Si O O Si O Si Si O O Si O O O O O O Hf O Hf O O O Hf O O O O O O O Hf O O Hf O O O Hf O Hf Hf Hf Hf O Hf O Hf Hf O Hf O O O O O Hf O O Hf Hf O O Hf Hf O O O O O O O O O Hf Hf O O O Hf O Hf Hf Ga O O Al O Ga O O O Ga O Al Al O O O Ga Al O O", "tags": "01010000111000011101111001001111111001100001110001010110001110011110111022211112211121111122122211112122122121122121211221212111121112221121111211111111111111111111", "positions_angstrom": [[4.026, 0.804, 6.229], [9.645, 4.959, 11.362], [7.85, 9.579, 5.383], [6.317, 7.709, 9.928], [6.425, 9.243, 6.14], [7.815, 1.216, 8.597], [9.622, 6.257, 6.058], [5.628, 2.714, 8.876], [6.147, 8.249, 11.46], [2.741, 2.225, 10.948], [10.415, 1.995, 14.353], [0.784, 2.546, 5.538], [5.471, 4.987, 5.589], [0.204, 5.222, 5.358], [9.85, 6.064, 7.677], [4.166, 7.309, 8.486], [6.843, 1.959, 9.663], [2.292, 9.441, 9.346], [6.724, 6.075, 7.65], [5.658, 6.63, 8.89], [10.241, 4.704, 9.863], [3.54, 3.498, 10.31], [1.365, 2.631, 13.729], [9.876, 7.841, 5.711], [8.093, 5.905, 5.548], [4.863, 9.251, 11.665], [2.8, 4.302, 5.477], [1.184, 4.244, 7.551], [7.383, 6.097, 12.954], [6.31, 0.897, 10.718], [1.6, 6.505, 8.834], [1.87, 1.657, 9.681], [6.777, 5.128, 14.059], [4.639, 3.962, 9.196], [5.371, 5.283, 9.764], [3.598, 0.368, 7.762], [8.024, 10.09, 8.506], [2.725, 7.604, 9.279], [6.122, 6.976, 12.429], [4.524, 2.376, 6.073], [1.084, 0.961, 5.841], [5.212, 10.276, 5.756], [9.383, 9.387, 5.953], [8.743, 9.763, 11.454], [9.801, 3.476, 12.039], [3.694, 1.009, 11.365], [1.238, 4.073, 5.939], [2.177, 0.593, 8.551], [4.113, 4.438, 7.73], [8.632, 10.329, 15.975], [6.049, 7.687, 5.742], [2.908, 7.539, 10.864], [2.629, 0.649, 5.36], [8.547, 9.475, 9.884], [8.591, 2.362, 11.862], [6.734, 9.429, 7.743], [9.28, 9.691, 7.558], [1.032, 0.646, 7.429], [7.816, 2.921, 10.536], [1.726, 2.606, 12.139], [3.274, 6.131, 15.654], [10.432, 10.447, 5.26], [4.257, 4.004, 6.172], [7.776, 2.452, 13.237], [8.091, 5.39, 11.644], [10.04, 7.436, 12.91], [9.122, 0.825, 11.67], [0.467, 5.274, 8.571], [7.827, 10.22, 17.433], [9.917, 8.834, 12.084], [4.811, 3.364, 15.395], [6.55, 6.152, 6.056], [5.55, 9.807, 22.928], [8.016, 8.388, 21.586], [3.0, 9.931, 23.042], [4.224, 2.952, 19.6], [3.996, 8.308, 17.275], [0.238, 1.175, 21.007], [5.362, 1.305, 18.928], [0.023, 9.959, 23.085], [9.852, 1.384, 22.732], [2.543, 1.77, 14.461], [0.246, 8.281, 20.975], [6.757, 6.531, 19.436], [9.619, 4.722, 22.599], [0.539, 7.396, 14.167], [5.454, 0.846, 13.681], [9.385, 6.565, 19.285], [7.614, 2.99, 16.018], [0.302, 4.778, 20.968], [3.111, 6.588, 22.969], [8.04, 4.536, 21.415], [5.377, 8.428, 18.769], [0.615, 3.047, 22.878], [8.485, 6.414, 23.06], [6.771, 9.992, 21.359], [3.616, 1.591, 17.417], [1.286, 10.106, 15.677], [3.494, 4.429, 17.692], [0.017, 6.107, 15.563], [5.58, 1.332, 21.123], [2.83, 6.609, 17.616], [4.255, 8.27, 22.48], [1.945, 3.043, 21.353], [3.006, 4.285, 15.644], [2.768, 8.298, 21.066], [1.656, 9.994, 21.435], [2.174, 9.778, 12.897], [4.307, 1.084, 22.733], [10.188, 1.142, 18.914], [3.782, 10.22, 15.556], [9.677, 8.063, 22.637], [0.425, 6.474, 22.941], [5.456, 8.357, 20.83], [2.845, 4.836, 21.125], [9.425, 4.786, 14.77], [5.832, 1.774, 23.74], [5.273, 4.773, 18.97], [4.274, 6.586, 19.01], [8.702, 2.994, 23.441], [6.981, 6.362, 21.542], [10.484, 4.764, 18.875], [8.091, 0.904, 22.011], [1.458, 3.061, 19.267], [4.374, 4.971, 22.634], [7.926, 6.573, 17.778], [9.592, 7.322, 16.859], [8.288, 1.256, 18.07], [5.503, 4.922, 20.978], [3.531, 3.048, 22.803], [9.403, 3.045, 19.2], [6.668, 10.201, 19.378], [1.538, 8.175, 17.375], [5.603, 6.8, 22.916], [2.785, 1.18, 21.211], [1.738, 6.498, 21.371], [5.052, 1.251, 15.498], [8.86, 4.743, 17.554], [6.063, 4.327, 23.42], [4.152, 10.121, 18.951], [2.739, 9.901, 17.371], [1.456, 6.43, 19.261], [0.078, 8.187, 18.749], [6.892, 2.841, 22.501], [10.271, 0.59, 15.777], [9.248, 9.694, 18.489], [6.255, 5.473, 17.108], [8.112, 3.052, 17.833], [1.295, 10.052, 19.195], [6.379, 4.377, 15.621], [8.552, 7.095, 13.53], [1.555, 4.145, 14.288], [1.156, 5.129, 16.98], [2.944, 9.27, 11.41], [0.428, 1.591, 17.195], [2.443, 10.458, 14.414], [5.258, 0.488, 12.006], [6.488, 3.132, 18.563], [7.1, 8.577, 17.526], [6.204, 0.522, 17.013], [8.801, 3.122, 14.559], [2.952, 2.891, 18.416], [7.316, 9.244, 12.04], [0.005, 6.202, 11.933]]}, "structure_after_r2SCAN": {"cell_angstrom": [10.5, 10.5, 29.0], "elements": "Si Si O O Si O Si O Si Si O O O O O O Si O O Si O O Si O O O O O Si O O O O Si O O Si Si O O Si O Si Si O O Si Si O O O O O O Si O O O O O O O Si O O Si O Si Si O O Si O O O O O O Hf O Hf O O O Hf O O O O O O O Hf O O Hf O O O Hf O Hf Hf Hf Hf O Hf O Hf Hf O Hf O O O O O Hf O O Hf Hf O O Hf Hf O O O O O O O O O Hf Hf O O O Hf O Hf Hf Ga O O Al O Ga O O O Ga O Al Al O O O Ga Al O O", "tags": "01010000111000011101111001001111111001100001110001010110001110011110111022211112211121111122122211112122122121122121211221212111121112221121111211111111111111111111", "positions_angstrom": [[4.026, 0.804, 6.229], [9.631, 4.896, 11.319], [7.85, 9.579, 5.383], [6.33, 7.686, 9.933], [6.425, 9.243, 6.14], [7.815, 1.216, 8.597], [9.622, 6.257, 6.058], [5.628, 2.714, 8.876], [6.155, 8.191, 11.473], [2.79, 2.233, 10.934], [10.611, 1.919, 14.328], [0.784, 2.546, 5.538], [5.471, 4.987, 5.589], [0.204, 5.222, 5.358], [9.85, 6.064, 7.677], [4.155, 7.309, 8.526], [6.815, 1.912, 9.658], [2.288, 9.426, 9.333], [6.724, 6.075, 7.65], [5.655, 6.626, 8.892], [10.222, 4.643, 9.823], [3.533, 3.524, 10.283], [1.498, 2.636, 13.726], [9.876, 7.841, 5.711], [8.093, 5.905, 5.548], [4.864, 9.189, 11.685], [2.8, 4.302, 5.477], [1.184, 4.244, 7.551], [7.396, 6.022, 12.915], [6.285, 0.756, 10.603], [1.587, 6.505, 8.85], [1.889, 1.638, 9.701], [6.854, 5.006, 14.004], [4.649, 3.967, 9.189], [5.384, 5.277, 9.765], [3.598, 0.368, 7.762], [8.024, 10.09, 8.506], [2.699, 7.624, 9.294], [6.119, 6.902, 12.425], [4.524, 2.376, 6.073], [1.084, 0.961, 5.841], [5.212, 10.276, 5.756], [9.383, 9.387, 5.953], [8.76, 9.691, 11.442], [9.808, 3.416, 12.002], [3.764, 1.058, 11.381], [1.238, 4.073, 5.939], [2.177, 0.593, 8.551], [4.113, 4.438, 7.73], [8.998, 10.133, 15.937], [6.049, 7.687, 5.742], [2.845, 7.52, 10.888], [2.629, 0.649, 5.36], [8.554, 9.442, 9.869], [8.605, 2.286, 11.878], [6.734, 9.429, 7.743], [9.28, 9.691, 7.558], [1.032, 0.646, 7.429], [7.736, 2.839, 10.617], [1.803, 2.645, 12.142], [3.572, 5.836, 15.55], [10.432, 10.447, 5.26], [4.257, 4.004, 6.172], [7.896, 2.362, 13.308], [8.082, 5.332, 11.581], [10.048, 7.353, 12.886], [9.13, 0.756, 11.661], [0.467, 5.274, 8.571], [8.237, 10.01, 17.429], [9.946, 8.762, 12.06], [5.124, 3.153, 15.399], [6.55, 6.152, 6.056], [6.028, 9.602, 22.846], [8.494, 8.182, 21.503], [3.479, 9.725, 22.959], [4.642, 2.753, 19.591], [4.467, 8.105, 17.149], [0.714, 0.968, 20.929], [5.792, 1.107, 18.89], [0.501, 9.753, 23.002], [10.33, 1.179, 22.649], [2.732, 1.87, 14.488], [0.722, 8.073, 20.889], [7.201, 6.308, 19.356], [10.097, 4.516, 22.516], [0.608, 7.295, 14.09], [5.645, 0.779, 13.597], [9.819, 6.361, 19.234], [7.884, 2.816, 16.011], [0.785, 4.583, 20.891], [3.59, 6.383, 22.887], [8.518, 4.33, 21.332], [5.829, 8.206, 18.675], [1.094, 2.842, 22.796], [8.963, 6.208, 22.977], [7.25, 9.787, 21.276], [4.069, 1.411, 17.393], [1.659, 10.059, 15.718], [3.922, 4.229, 17.642], [0.464, 5.82, 15.403], [6.058, 1.126, 21.04], [3.274, 6.411, 17.516], [4.733, 8.065, 22.397], [2.423, 2.838, 21.27], [3.264, 3.989, 15.642], [3.246, 8.092, 20.983], [2.135, 9.788, 21.353], [2.28, 9.9, 12.935], [4.785, 0.879, 22.65], [10.63, 0.969, 18.846], [4.133, 10.184, 15.479], [10.155, 7.858, 22.554], [0.903, 6.268, 22.858], [5.927, 8.157, 20.744], [3.324, 4.63, 21.042], [9.559, 4.733, 14.752], [6.311, 1.569, 23.658], [5.699, 4.588, 18.917], [4.702, 6.402, 18.93], [9.181, 2.788, 23.358], [7.459, 6.157, 21.459], [10.913, 4.54, 18.806], [8.569, 0.698, 21.928], [1.89, 2.83, 19.201], [4.853, 4.766, 22.551], [8.388, 6.344, 17.704], [10.114, 7.018, 16.824], [8.705, 1.06, 18.042], [5.984, 4.714, 20.909], [4.009, 2.843, 22.72], [9.813, 2.838, 19.206], [7.137, 9.986, 19.28], [2.007, 7.983, 17.28], [6.082, 6.595, 22.833], [3.263, 0.974, 21.128], [2.216, 6.292, 21.288], [5.534, 1.103, 15.471], [9.256, 4.492, 17.532], [6.541, 4.121, 23.338], [4.601, 9.893, 18.889], [3.193, 9.699, 17.32], [1.906, 6.234, 19.161], [0.531, 7.964, 18.649], [7.37, 2.636, 22.418], [10.587, 0.465, 15.769], [9.71, 9.496, 18.413], [6.644, 5.301, 17.069], [8.511, 2.842, 17.82], [1.755, 9.882, 19.074], [6.655, 4.221, 15.587], [8.555, 7.031, 13.469], [1.665, 4.148, 14.33], [1.556, 4.837, 16.948], [2.949, 9.213, 11.474], [0.724, 1.57, 17.108], [2.745, 10.526, 14.437], [5.299, 0.423, 11.955], [6.887, 2.925, 18.533], [7.563, 8.346, 17.47], [6.627, 0.284, 16.976], [9.029, 3.019, 14.544], [3.404, 2.699, 18.389], [7.334, 9.177, 12.036], [0.0, 6.123, 11.897]]}, "run_times": ["melt and quench of 2 cells with the learned potential PET-MAD, 64 runs (164 atoms): 2,013 to 5,082 s each on 4 vCPUs (AMD EPYC, Intel Xeon).", "r²SCAN relaxation, 128 runs (164 atoms): 107 to 628 s each on 16 vCPUs (AMD EPYC, Intel Xeon).", "HSE06 single point, 4 runs (164 atoms): 346 to 918 s each on 16 vCPUs (AMD EPYC, Intel Xeon)."]}